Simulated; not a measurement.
{"formula": "Cu3SbSe4", "space_group": "I-42m", "property": "surface energy and work function", "of": {"face": "(1 1 0)", "terminations": ["half a plane of Se, with 2 Cu at 0.13 Å beneath it as cut", "half a plane of Se, with CuSbSe2 at 1.88 Å beneath it as cut"]}, "method": {"name": "r²SCAN on a slab", "program": "dft", "known_error": "In our r²SCAN tests, work functions were 0.2 eV too low on average and up to 0.7 (37 faces of 16 crystals), and five elements' mean surface energies within 21% of measurement; compounds' are untested."}, "notes": ["The surface stress is rough: in our test on one face of a metal, it went from 0.8 to 1.9 N/m with the mesh and the thickness.", "The cut leaves half of one plane on each side, and a face that ends in a whole plane can have very different values.", "The cut breaks 7.7 Cu–Se (2.40 to 2.41 Å) and 3.3 Sb–Se (2.61 Å) bonds per nm², for the two new faces together.", "The slab's two sides differ, so its energy and stress are their means, and any pair of numbers is in the order of the terminations.", "The slab is bare and stoichiometric. A learned potential (PET-OMat) chose its cut and starting positions, from which r²SCAN relaxed it, with its middle held. A reconstruction may have been missed, and no other thickness was tried.", "The values leave out spin–orbit coupling.", "The remaining notes are on the crystal's structure and ground state.", "r²SCAN puts Cu's and Ag's filled d levels too high, so such a compound's gap is typically 0.6 to 1.1 eV too narrow, and can close."], "caution": "Some of these results are doubtful; see the notes after them.", "values": {"mean_surface_energy_J_per_m2": 0.36, "work_function_eV": [5.51, 5.23], "mean_tensile_surface_stress_averaged_over_directions_N_per_m": 0.4, "outer_atoms_move_out_from_slab_middle_A": [{"Se": -0.14}, {"Se": -0.38}]}, "structure": {"cell": {"a": 5.664, "c": 11.286}, "sites": [["Cu", "2a", 0, 0, 0], ["Cu", "4d", 0, 0.5, 0.25], ["Sb", "2b", 0, 0, 0.5], ["Se", "8i", 0.2343, 0.2343, 0.1337]], "relaxed_in": "r²SCAN", "starting_structure": "a measured one from the Crystallography Open Database", "slab": {"atoms": 48, "thickness_A": 12.0, "surface_cell": {"a": 6.92, "b": 13.27, "gamma": 100.2}}}, "ground_state": {"method": "r²SCAN", "program": "dft", "energy_above_hull_meV_per_atom": 0, "magnetic_order": "none"}, "notes_on_the_results": {"notes": ["Relaxing forms new Se–Se bonds of 2.35 Å.", "It moves Se atoms by up to 2.7 Å, so the values are of a face that has rearranged, and may no longer end as it was cut.", "The atoms of so soft a crystal can stay where the learned potential left them, with forces under the limit, so the outer atoms' moves are unsure.", "Another cut of this face gives 0.31 J/m², as the mean of its two sides.", "The remaining notes are on the crystal's structure and ground state.", "Learned potentials relaxed some other structures of this formula and put them higher, and DFT didn't calculate them, so one may still be lower."]}, "run_times": {"this_property": ["The learned potential PET-OMat, first guess at the structure, which DFT may not use (8 atoms): 11 s on 4 vCPUs (Intel Xeon).", "The learned potential PET-OMat, screening and relaxations of candidate slabs, 3 runs (at most 112 atoms): from 61 s (1 face) to 5.4 min (12 faces) on 16 vCPUs (AMD EPYC), summing to 7.6 min.", "r²SCAN relaxation in a fixed cell, 4 runs (cell with vacuum): from 5.1 min (24 atoms, 49 k-points, 5 steps) to 61 min (48 atoms, 18 k-points, 14 steps) on 16 vCPUs (AMD EPYC), summing to 87 min.", "r²SCAN single point, 6 runs: from 60 s (24 atoms, 64 k-points, cell with vacuum) to 17 min (48 atoms, 40 k-points, cell with vacuum) on 16 vCPUs, summing to 34 min.", "r²SCAN single point, 2 runs (8 atoms): 3.2 min (1,200 k-points) and 3.2 min (1,088 k-points) on 4 vCPUs (Intel Xeon).", "Together these used 35 vCPU-hours.", "These runs were for 4 cuts of its faces together."]}}